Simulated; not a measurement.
{"material": "amorphous SiO₂/largely crystalline HfO₂ with an oxide layer of 75% Po and 25% Dy", "family": "dipole layers between amorphous silica and largely crystalline hafnia", "design": {"dopant": "Dy", "codopant": "Po", "share": 75}, "added_cations_1e14_per_cm2": {"Dy": 1.81, "Po": 5.44}, "method": "Learned potentials made this structure. NEP89 quenched the two films, and PET-MAD relaxed them, and then, with every mass set to 25 u, melted the middle of the stack at 5000 K, held it at 3200 K for 4.5 ps, cooled it to 1400 K in 9 ps and then to 100 K, and relaxed it. r²SCAN in our DFT code at 500 eV (PAW, Γ point, dipole correction) then relaxed it for up to 12 steps, towards 0.12 eV/Å. Atoms tagged 0 stayed where the potentials put them, and those tagged 2 moved as one body. The undoped stacks' and crystalline oxides' values were calculated beforehand in our DFT code, with the same PAW files. A threshold shift is the vacuum step of a blank, which is the same stack with a layer of HfO₂, less this stack's. The learned potential is poor for open 4f shells, so it melted Y in place of Dy, and only the DFT relaxation tells the two apart. There Dy is trivalent, with its 4f electrons held in the core, so their levels are left out of the gap.", "check_against_measurements": "This method missed its check: for six elements, differences between mean shifts were 0.32 V off, where 0.25 was allowed and predicting no change gives 0.44. That supports a large change's direction, and not its size. The other quantities are unchecked. Measured with Dy alone, in other stacks: about −0.25 V from a 1 nm cap, of which an unknown share reached the interface (Van Elshocht et al., Journal of Vacuum Science and Technology B 27, 209, 2009). No measured shift was compared for Po.", "limits": "There is no silicon channel, gate metal or fixed charge, and the layer was put at the interface by hand. The potentials have no explicit long-range electrostatics. PET-MAD's energies favour large dipoles more than r²SCAN's do, so it probably exaggerates differences between layers. The slab's free faces can set its gap. The melt's height is fixed by an assumed volume for each oxide, which the added thickness mostly repeats.", "note": "This is one small glass. Its step scatters from glass to glass by 0.6 to 1.2 V, depending on the layer, so only the mean of many is a prediction. A state's shares are as our DFT code divides it among the atoms, and another division would give other shares.", "caution": "Some of these results are doubtful; see the notes after them.", "zero_of_the_shifts": "The blank only adds HfO₂ to HfO₂, which should shift nothing, yet its vacuum step lies 0.26 ± 0.05 V from that of the stack with no layer, for an unknown cause. So the zero of these shifts is unsure by about that much, and those from the blank were mostly more negative than the measured ones.", "threshold_shift_of_all_cells_V": {"mean": -0.756, "standard_error": 0.068, "cells": 127, "mean_from_the_stack_with_no_layer": -0.495}, "r2SCAN": {"vacuum_step_hafnia_less_silica_eV": 0.522, "slab_gap_eV": 2.299, "highest_filled_state_shares": {"O": 0.95, "Si": 0.0, "Hf": 0.05, "Dy": 0.0, "Po": 0.0}, "lowest_empty_state_shares": {"O": 0.45, "Si": 0.01, "Hf": 0.06, "Dy": 0.0, "Po": 0.48}, "threshold_shift_V": -2.111, "largest_force_left_eV_per_angstrom": 0.445, "dopants": {"Dy": {"effective_coordination_number": 6.53, "oxygen_bond_angstrom": 2.332, "share_of_its_oxygens_on_Si": 0.5, "share_of_its_oxygens_on_Hf": 0.5}, "Po": {"effective_coordination_number": 3.94, "oxygen_bond_angstrom": 2.101, "share_of_its_oxygens_on_Si": 0.38, "share_of_its_oxygens_on_Hf": 0.58}}, "Si_O_Si_bridges": 39, "oxygens_on_one_Si": 19, "O_O_bonds": 0}, "structure_from_the_learned_potentials": {"cell_angstrom": [10.5, 10.5, 29.0], "elements": "O Si O O Si O O O O O O O Si Si O O Si Si O O Si O O O O O O Si Si O Si Si O Si Si Si O Si O O O Si Si O O O O O Si Si O O Si Si O O O O O O Si O O O O Si O O O O Si O O O O Hf O O Hf O O O O O O O Hf O O O O O O Hf O O O O Hf O O O Hf Hf O O Hf Hf O O O O O O O O Hf O Hf O Hf Hf O Hf O Hf O Hf O Hf Hf O Hf O O Hf O Hf Hf O O Hf O Hf O Dy Dy O Po Po O O O O O Po Po O O O O O O O Po Po O", "tags": "11101010001001110000010010011111101100010101111100010010000101001011001012222211221111222121212211221211112221111112122212222121211121212221121111111111111111111111111", "positions_angstrom": [[4.485, 4.084, 10.003], [2.604, 8.053, 13.903], [10.107, 1.928, 10.752], [10.174, 3.996, 5.006], [4.968, 1.841, 16.038], [6.128, 1.006, 5.484], [2.379, 2.526, 9.337], [4.032, 7.667, 8.107], [0.287, 7.834, 7.322], [8.171, 8.088, 7.671], [3.826, 0.699, 15.682], [9.475, 1.37, 5.397], [5.433, 10.312, 6.378], [3.093, 4.006, 9.253], [9.92, 8.614, 9.652], [7.931, 6.264, 12.232], [9.619, 8.668, 8.071], [2.504, 10.096, 6.64], [2.319, 4.42, 5.384], [2.261, 8.677, 5.837], [0.765, 8.012, 5.777], [6.948, 6.796, 9.789], [1.303, 0.606, 6.267], [10.314, 9.224, 5.166], [3.821, 7.911, 14.998], [5.412, 8.695, 6.06], [7.575, 3.194, 5.308], [3.198, 4.002, 17.008], [5.673, 3.204, 10.641], [5.527, 5.844, 11.998], [6.861, 5.756, 11.046], [8.61, 1.298, 10.929], [10.234, 4.238, 9.62], [4.936, 7.294, 6.803], [4.394, 9.128, 11.814], [0.73, 4.902, 10.742], [6.409, 2.52, 7.61], [6.594, 1.3, 8.671], [6.242, 6.45, 7.25], [2.122, 5.095, 9.924], [8.523, 5.543, 8.23], [0.486, 7.948, 10.717], [10.264, 0.127, 6.051], [8.024, 1.042, 9.406], [7.608, 2.082, 11.899], [2.069, 9.627, 14.132], [5.942, 8.632, 11.977], [5.639, 1.771, 9.883], [9.132, 2.937, 5.714], [0.816, 5.0, 5.638], [6.099, 10.469, 7.861], [1.916, 7.98, 9.924], [6.217, 2.586, 5.985], [9.75, 4.507, 8.103], [0.116, 6.394, 11.048], [9.269, 3.171, 7.318], [0.504, 5.069, 7.236], [4.152, 6.164, 5.926], [0.719, 6.55, 5.074], [4.122, 9.298, 10.224], [3.755, 4.588, 6.157], [9.746, 2.895, 16.79], [2.544, 9.824, 8.232], [3.454, 4.271, 7.721], [0.341, 8.658, 12.132], [7.463, 6.754, 8.243], [3.912, 9.042, 18.033], [5.598, 1.948, 14.469], [3.888, 0.28, 6.237], [4.923, 3.544, 5.658], [3.176, 8.59, 9.13], [9.679, 10.195, 7.514], [1.033, 1.73, 14.193], [2.675, 2.402, 21.974], [10.45, 2.394, 22.169], [4.079, 7.643, 22.464], [2.708, 0.645, 23.925], [7.959, 0.646, 23.926], [10.181, 3.319, 18.859], [0.852, 1.853, 19.47], [10.443, 5.89, 22.173], [7.953, 4.144, 23.94], [3.168, 2.643, 17.878], [1.584, 7.302, 19.452], [9.164, 4.253, 20.341], [3.851, 4.072, 20.378], [9.326, 4.14, 22.465], [2.703, 4.142, 23.935], [0.269, 0.639, 23.984], [8.502, 0.834, 14.596], [2.667, 5.888, 21.977], [9.948, 8.669, 15.122], [7.917, 5.888, 21.979], [5.673, 8.156, 19.02], [7.926, 2.404, 21.979], [10.45, 9.388, 22.165], [1.558, 6.867, 13.98], [6.892, 9.724, 19.335], [1.417, 2.393, 23.557], [7.956, 7.641, 23.93], [3.532, 5.346, 17.823], [5.515, 7.648, 23.994], [8.118, 1.707, 16.536], [2.8, 5.708, 19.687], [7.392, 3.506, 15.709], [6.591, 6.472, 19.4], [4.079, 4.144, 22.464], [6.668, 2.396, 23.561], [5.196, 9.393, 22.172], [6.067, 1.275, 17.022], [8.948, 0.553, 20.295], [3.369, 8.057, 12.442], [9.289, 7.747, 20.339], [1.354, 4.387, 19.313], [2.033, 4.183, 15.907], [0.265, 7.642, 23.989], [8.471, 6.096, 19.608], [5.519, 0.644, 23.987], [9.331, 7.639, 22.461], [5.512, 4.144, 23.993], [8.162, 8.583, 16.088], [4.085, 0.646, 22.46], [2.704, 7.641, 23.932], [6.663, 5.894, 23.564], [5.2, 2.397, 22.172], [1.203, 3.715, 14.147], [5.193, 5.896, 22.178], [9.21, 9.342, 19.003], [2.674, 9.392, 21.976], [2.931, 0.953, 13.688], [8.803, 4.779, 16.066], [8.622, 7.769, 17.869], [1.416, 9.389, 23.557], [6.959, 4.221, 10.507], [7.926, 9.392, 21.977], [2.729, 2.39, 19.829], [0.262, 4.14, 23.991], [9.336, 0.641, 22.459], [6.666, 9.393, 23.559], [8.598, 10.298, 17.183], [6.085, 8.11, 17.048], [1.412, 5.888, 23.561], [9.235, 5.15, 17.966], [4.671, 9.217, 16.166], [1.95, 0.82, 11.859], [10.38, 10.254, 13.696], [9.924, 6.95, 13.625], [5.18, 2.852, 12.124], [7.089, 0.231, 13.208], [7.052, 1.253, 20.01], [4.367, 0.003, 12.659], [3.206, 3.088, 13.708], [4.548, 3.454, 16.086], [6.365, 9.568, 15.093], [0.94, 4.168, 12.148], [6.485, 7.28, 13.493], [2.321, 9.165, 19.541], [8.099, 6.56, 15.25], [8.831, 10.45, 11.851], [0.572, 9.638, 18.555], [4.096, 7.571, 20.242], [8.064, 8.62, 13.539], [3.877, 0.817, 20.299], [8.054, 2.298, 18.574], [1.257, 1.001, 10.039], [5.104, 3.856, 13.843], [10.075, 4.826, 14.529]]}, "structure_after_r2SCAN": {"cell_angstrom": [10.5, 10.5, 29.0], "elements": "O Si O O Si O O O O O O O Si Si O O Si Si O O Si O O O O O O Si Si O Si Si O Si Si Si O Si O O O Si Si O O O O O Si Si O O Si Si O O O O O O Si O O O O Si O O O O Si O O O O Hf O O Hf O O O O O O O Hf O O O O O O Hf O O O O Hf O O O Hf Hf O O Hf Hf O O O O O O O O Hf O Hf O Hf Hf O Hf O Hf O Hf O Hf Hf O Hf O O Hf O Hf Hf O O Hf O Hf O Dy Dy O Po Po O O O O O Po Po O O O O O O O Po Po O", "tags": "11101010001001110000010010011111101100010101111100010010000101001011001012222211221111222121212211221211112221111112122212222121211121212221121111111111111111111111111", "positions_angstrom": [[4.667, 3.946, 9.983], [2.582, 8.125, 13.878], [10.102, 1.994, 10.58], [10.174, 3.996, 5.006], [4.75, 1.925, 16.119], [6.128, 1.006, 5.484], [2.437, 2.505, 9.38], [4.032, 7.667, 8.107], [0.287, 7.834, 7.322], [8.171, 8.088, 7.671], [3.642, 0.754, 15.739], [9.475, 1.37, 5.397], [5.433, 10.312, 6.378], [3.243, 3.956, 9.296], [9.929, 8.62, 9.648], [7.943, 6.37, 12.202], [9.619, 8.668, 8.071], [2.504, 10.096, 6.64], [2.319, 4.42, 5.384], [2.261, 8.677, 5.837], [0.765, 8.012, 5.777], [6.944, 6.88, 9.774], [1.303, 0.606, 6.267], [10.314, 9.224, 5.166], [3.816, 7.979, 14.952], [5.412, 8.695, 6.06], [7.575, 3.194, 5.308], [3.141, 4.079, 16.998], [5.926, 3.108, 10.738], [5.541, 5.93, 12.004], [6.857, 5.84, 11.035], [8.598, 1.403, 10.813], [10.302, 4.29, 9.596], [4.936, 7.294, 6.803], [4.36, 9.204, 11.792], [0.809, 4.906, 10.729], [6.409, 2.52, 7.61], [6.594, 1.3, 8.671], [6.242, 6.45, 7.25], [2.258, 5.039, 9.995], [8.523, 5.543, 8.23], [0.503, 7.957, 10.703], [10.264, 0.127, 6.051], [8.062, 1.023, 9.298], [7.447, 2.252, 11.547], [2.047, 9.691, 14.097], [5.912, 8.742, 11.959], [5.658, 1.7, 9.901], [9.132, 2.937, 5.714], [0.816, 5.0, 5.638], [6.099, 10.469, 7.861], [1.925, 7.976, 9.905], [6.217, 2.586, 5.985], [9.75, 4.507, 8.103], [0.187, 6.4, 11.045], [9.269, 3.171, 7.318], [0.504, 5.069, 7.236], [4.152, 6.164, 5.926], [0.719, 6.55, 5.074], [4.092, 9.356, 10.202], [3.755, 4.588, 6.157], [9.59, 2.953, 16.617], [2.544, 9.824, 8.232], [3.454, 4.271, 7.721], [0.316, 8.699, 12.099], [7.463, 6.754, 8.243], [3.82, 9.055, 17.941], [5.354, 1.933, 14.506], [3.888, 0.28, 6.237], [4.923, 3.544, 5.658], [3.179, 8.597, 9.12], [9.679, 10.195, 7.514], [0.999, 1.774, 14.197], [2.498, 2.39, 21.864], [10.272, 2.382, 22.058], [3.902, 7.631, 22.354], [2.53, 0.633, 23.815], [7.782, 0.633, 23.815], [10.056, 3.359, 18.709], [0.718, 1.889, 19.279], [10.266, 5.878, 22.063], [7.776, 4.132, 23.83], [3.213, 2.657, 17.795], [1.428, 7.333, 19.428], [9.029, 4.225, 20.217], [3.685, 4.075, 20.274], [9.149, 4.128, 22.354], [2.526, 4.13, 23.824], [0.091, 0.627, 23.874], [8.423, 0.89, 14.526], [2.489, 5.876, 21.867], [9.888, 8.723, 15.041], [7.739, 5.876, 21.868], [5.532, 8.19, 18.942], [7.749, 2.392, 21.868], [10.272, 9.376, 22.055], [1.545, 6.93, 13.949], [6.742, 9.769, 19.263], [1.24, 2.381, 23.446], [7.779, 7.629, 23.819], [3.463, 5.43, 17.791], [5.337, 7.636, 23.884], [7.966, 1.754, 16.443], [2.646, 5.745, 19.633], [7.248, 3.557, 15.484], [6.463, 6.501, 19.226], [3.902, 4.132, 22.354], [6.491, 2.384, 23.451], [5.018, 9.381, 22.062], [5.917, 1.293, 16.994], [8.807, 0.61, 20.186], [3.346, 8.12, 12.414], [9.12, 7.719, 20.234], [1.226, 4.426, 19.116], [1.946, 4.208, 15.924], [0.087, 7.63, 23.879], [8.31, 6.063, 19.534], [5.342, 0.632, 23.876], [9.154, 7.627, 22.351], [5.335, 4.132, 23.883], [8.124, 8.67, 16.05], [3.908, 0.634, 22.35], [2.527, 7.629, 23.821], [6.486, 5.881, 23.454], [5.023, 2.385, 22.061], [1.154, 3.755, 14.148], [5.015, 5.884, 22.068], [9.062, 9.352, 18.995], [2.496, 9.38, 21.866], [2.918, 1.048, 13.709], [8.673, 4.82, 15.933], [8.587, 7.822, 17.74], [1.238, 9.377, 23.446], [7.028, 4.34, 10.48], [7.748, 9.38, 21.867], [2.577, 2.401, 19.739], [0.084, 4.128, 23.88], [9.159, 0.628, 22.349], [6.489, 9.381, 23.448], [8.469, 10.381, 17.122], [6.051, 8.234, 16.958], [1.235, 5.876, 23.45], [9.03, 5.182, 17.836], [4.606, 9.315, 16.133], [1.835, 0.863, 11.899], [10.358, 10.333, 13.636], [9.911, 7.018, 13.571], [5.197, 2.9, 12.169], [7.033, 0.186, 13.178], [6.948, 1.307, 19.906], [4.307, 0.089, 12.618], [3.156, 3.199, 13.688], [4.498, 3.584, 16.068], [6.286, 9.632, 14.924], [0.906, 4.154, 12.135], [6.488, 7.346, 13.441], [2.184, 9.179, 19.507], [8.001, 6.641, 15.106], [8.842, 10.668, 11.858], [0.41, 9.682, 18.607], [3.963, 7.569, 20.142], [8.022, 8.753, 13.381], [3.656, 0.789, 20.173], [7.917, 2.36, 18.449], [1.282, 1.033, 10.049], [5.102, 3.86, 13.878], [10.034, 4.92, 14.484]]}, "notes_on_the_results": {"known_limit": "Where our DFT code holds a lanthanide's 4f shell in the core, it uses pslibrary's PAW files with an added f projector. That projector was set by agreement with VASP, so a repeat in VASP isn't wholly independent. "}, "run_times": ["melt and quench of 2 cells with the learned potential PET-MAD, 64 runs (167 atoms): 2,096 to 4,806 s each on 4 vCPUs (AMD EPYC, Intel Xeon).", "r²SCAN relaxation in our DFT code, 128 runs (167 atoms): 538 to 2,374 s each on 16 vCPUs (AMD EPYC, Intel Xeon).", "HSE06 single point in our DFT code, 4 runs (167 atoms): 766 to 1,958 s each on 16 vCPUs (AMD EPYC, Intel Xeon)."]}